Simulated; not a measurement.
{"formula": "Cr4ZnGaN2", "space_group": "P-6m2", "property": "orbital make-up of the electronic states", "method": {"name": "r²SCAN, with Löwdin's projections of the states", "program": "our DFT code", "known_error": "In our tests on 61 crystals, our DFT code and VASP agreed within 0.05 eV on a centre and 1 point on a share nine times in ten, but another choice of orbitals often changes a share by 10 to 60% of itself, and typically moves a centre by 0.1 eV, or by 0.3 for an early metal's d and 0.7 for a metal's p."}, "notes": ["Our DFT code projects the states on free atoms' orbitals, made orthogonal by Löwdin's method, and our own script averages over energy, so counts and shares are approximate.", "A shell's centre is the mean energy of the middle 80% of its filled states, over all its element's atoms, and its marks are the means around their 10% and 90% points. Its count includes its share of the bonds, so a formally empty shell has one too.", "What a shell has below the lowest energy that is counted, as in the 2s bands of N, O and F, is left out, so its count can be short.", "In our tests against measurement (in arXiv:1505.05245 and arXiv:2007.11150), r²SCAN put the d states of Zn and Cd 1.6 to 3.2 eV too high.", "Energies are from the Fermi level, and states are counted down to −12 eV, or −17 for Zn 3d and Ga 4s. A shell may have gaps between its marks, so its centre is a mean and needn't be a level. Weight in a distant band can pull a mark far out, and the centre too.", "Densities of states are of both spins, and are converged to about 5%, except beside narrow peaks and in dips. Those at the Fermi level are averaged over about 0.1 eV, so beside a steep edge they take in its tail.", "The rest of the states lies in shells that aren't named, such as most elements' outer s, or in no orbital, as between the atoms. Most metals' empty p shells aren't projected on, so their neighbours' counts and shares take in part of that weight.", "The remaining notes are on the crystal's structure and ground state.", "r²SCAN can give a metal moments that are too large, or that the real one lacks, and can choose the wrong order."], "caution": "The crystal's structure or ground state is in some doubt; see the notes after the results.", "values": {"filled_shells": {"Cr 3d": {"electrons_per_atom": 4.8, "centre_eV": -2.67, "lower_mark_eV": -6.2, "upper_mark_eV": -0.8}, "Zn 3d": {"electrons_per_atom": 10.0, "centre_eV": -7.14, "lower_mark_eV": -7.5, "upper_mark_eV": -6.8}, "Ga 4s": {"electrons_per_atom": 1.1, "centre_eV": -7.11, "lower_mark_eV": -10.5, "upper_mark_eV": -3.2}, "Ga 4p": {"electrons_per_atom": 2.3, "centre_eV": -4.04, "lower_mark_eV": -8.6, "upper_mark_eV": -1.4}, "N 2p": {"electrons_per_atom": 4.2, "centre_eV": -5.8, "lower_mark_eV": -7.5, "upper_mark_eV": -2.6}}, "states_at_the_fermi_level_per_eV_per_atom": 0.42, "mean_states_per_eV_per_atom_in_ranges_from_the_fermi_level": {"−1.5 to 0 eV": 0.56, "−0.3 to 0 eV": 0.32, "0 to 0.3 eV": 0.47, "0 to 1.5 eV": 0.48}, "shares_at_the_fermi_level_percent": {"Cr 3d": 85, "N 2p": 4, "Ga 4p": 3, "the rest": 8}, "states_at_the_fermi_level_per_eV_per_atom_of_its_element": {"Cr 3d": 0.7, "Zn 3d": 0.008, "Ga 4s": 0.013, "Ga 4p": 0.11, "N 2p": 0.066}}, "structure": {"cell": {"a": 2.857, "c": 13.176}, "sites": [["Cr", "2g", 0, 0, 0.3418], ["Cr", "2h", "1/3", "2/3", 0.1638], ["Zn", "1a", 0, 0, 0], ["Ga", "1d", "1/3", "2/3", 0.5], ["N", "2i", "2/3", "1/3", 0.2548]], "relaxed_in": "r²SCAN", "starting_structure": "a calculated one from the Open Quantum Materials Database"}, "ground_state": {"method": "r²SCAN", "program": "our DFT code", "energy_above_hull_meV_per_atom": 65, "magnetic_order": "antiferromagnetic"}, "notes_on_the_results": {"notes": ["Within 1.5 eV of the Fermi level the density of states, per eV and atom and averaged over about 0.1 eV, is highest (0.99) at −1.35 eV. Within 1.5 eV of the Fermi level it is lowest (0.28) at +1.25 eV.", "The remaining notes are on the crystal's structure and ground state.", "In its magnetic order, a distortion strains the crystal by up to 2.1% and shifts atoms by up to 0.09 Å, which is averaged out in the structure that is given."]}, "run_times": {"this_property": ["Our DFT code, r²SCAN single point with density of states (16 atoms, 288 k-points, 1,540-point k-mesh for the density of states, spin-polarised): 97 s on 16 vCPUs (AMD EPYC)."]}}